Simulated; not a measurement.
{"formula": "Hf6CrIn2", "space_group": "P-62m", "property": "Bader charges", "method": {"name": "r²SCAN, with Bader's analysis of the density", "program": "our DFT code", "known_error": "In our tests on over 100 crystals, our DFT code's and VASP's mean charges of an element differed by 0.01 e in the median, and by about 0.3 e at most, in perchlorates, where our DFT code's match a calculation with all the electrons."}, "notes": ["Sites are numbered by element in the order of the structure's list, and are given only where an element's atoms differ by 0.05 e or more.", "A Bader charge is not an oxidation state: in a salt it's usually smaller, and in an alloy it also counts how the atoms share the space.", "Our own script averages the atoms' charges, and gives any maximum of the density on a bond between two like atoms of a non-metal or metalloid to those atoms.", "Electrons between the atoms, as in an electride, count as an atom's unless the density has a maximum there.", "The values leave out spin–orbit coupling.", "The remaining notes are on the crystal's structure and ground state.", "r²SCAN puts the magnetic metals Cr, Fe and Co too low in energy beside many of their compounds, so one that has been made can seem unstable, most of all where that element is among its competing phases.", "r²SCAN can give a metal moments that are too large, or that the real one lacks, and can choose the wrong order."], "structure": {"cell": {"a": 8.07, "c": 3.409}, "sites": [["Hf", "3f", 0.3747, 0, 0], ["Hf", "3g", 0.7454, 0, 0.5], ["Cr", "1a", 0, 0, 0], ["In", "2d", "1/3", "2/3", 0.5]], "relaxed_in": "r²SCAN", "starting_structure": "a calculated one from the Alexandria database"}, "values": {"mean_charges_e": {"Hf": 0.79, "Cr": -1.73, "In": -1.49}, "charges_of_unlike_sites_e": {"Hf1": 0.81, "Hf2": 0.76}, "mean_basin_volumes_Å3": {"Hf": 19.1, "Cr": 21.2, "In": 28.1}}, "ground_state": {"method": "r²SCAN", "program": "our DFT code", "energy_above_hull_meV_per_atom": 49, "magnetic_order": "antiferromagnetic"}, "run_times": {"this_property": ["Our DFT code, r²SCAN single point with Bader charges (18 atoms, 240 k-points, spin-polarised): 96 s on 16 vCPUs (AMD EPYC)."]}}